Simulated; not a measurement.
{"formula": "La2MnCrO6", "space_group": "P-1", "property": "magnetic ground state among collinear orders", "method": {"name": "r²SCAN+U (U = 1.7 eV on Mn and 1 eV on Cr)", "program": "dft", "known_error": "On oxides and halides with a U in our tests, it told rightly whether a magnet has a net moment or is an antiferromagnet in 158 of 184, missed measured ordered moments by 0.3 μB on average, and gave an order to 10 of 11 that really have none. Its competing phases and elements may have used one too. Put on one zero, their energies agreed within 0.13 meV per atom in nine of ten, but about one magnetic run in fifty ended in another state."}, "notes": ["The moments are spins alone, and a site's is that within a sphere whose radius is about 0.4 of its atom's shortest bond.", "A label such as Mn1 counts that element's sites, in the structure's order.", "In our tests on oxides, the gap in r²SCAN with a U missed measured ones by 0.5 eV on average, and was about as often too wide as too narrow."], "caution": "Some of these results are doubtful; see the notes after them.", "structure": {"cell": {"a": 5.601, "b": 5.612, "c": 7.663, "alpha": 89.51, "beta": 89.57, "gamma": 86.42}, "sites": [["La", "2i", 0.0038, 0.5322, 0.2506], ["La", "2i", 0.4914, 0.0295, 0.2496], ["Mn", "1a", 0, 0, 0], ["Mn", "1h", 0.5, 0.5, 0.5], ["Cr", "1b", 0, 0, 0.5], ["Cr", "1e", 0.5, 0.5, 0], ["O", "2i", 0.0746, 0.013, 0.7537], ["O", "2i", 0.2085, 0.2673, 0.4604], ["O", "2i", 0.2306, 0.2941, 0.0388], ["O", "2i", 0.2792, 0.7878, 0.0393], ["O", "2i", 0.2836, 0.7759, 0.4593], ["O", "2i", 0.4269, 0.5158, 0.7461]], "relaxed_in": "r²SCAN+U (U = 1.7 eV on Mn and 1 eV on Cr)", "starting_structure": "a calculated one from the Materials Project"}, "values": {"magnetic_order": "antiferromagnetic", "kind_of_order_is_decided_in_this_method": true, "net_moment_μB_per_formula_unit": 0.0, "site_moments_μB": {"Mn1": [3.28, -3.28], "Mn2": [3.28, -3.28], "Cr1": [2.4, -2.4], "Cr2": [2.4, -2.4], "O2": [0.07, -0.07], "O3": [0.07, -0.07]}, "list_of_orders": [{"order": "the ground state's order (spins opposed in all of the Cr1–Mn1 pairs at 3.84 Å, all of the Cr2–Mn2 pairs at 3.84 Å, all of the Cr2–Mn1 pairs at 3.85 Å, none at 4.08 Å and all of the Mn1–Mn1 pairs at 5.60 Å)", "energy_meV_per_magnetic_atom": -22}, {"order": "spins opposed in half of the Cr1–Mn1 pairs at 3.84 Å, half of the Cr2–Mn2 pairs at 3.84 Å, all of the Cr2–Mn1 pairs at 3.85 Å, none at 4.08 Å and all of the Mn1–Mn1 pairs at 5.60 Å", "energy_meV_per_magnetic_atom": -16.2}, {"order": "spins opposed in all of the Cr1–Mn1 pairs at 3.84 Å, all of the Cr2–Mn2 pairs at 3.84 Å, half of the Cr2–Mn1 pairs at 3.85 Å, half at 4.08 Å and none of the Mn1–Mn1 pairs at 5.60 Å", "energy_meV_per_magnetic_atom": -13.0}, {"order": "Cr opposed to Mn (spins opposed in all of the Cr1–Mn1 pairs at 3.84 Å, all of the Cr2–Mn2 pairs at 3.84 Å, all of the Cr2–Mn1 pairs at 3.85 Å, all at 4.08 Å and none of the Mn1–Mn1 pairs at 5.60 Å)", "energy_meV_per_magnetic_atom": -11.8}, {"order": "parallel spins", "energy_meV_per_magnetic_atom": 0}]}, "ground_state": {"method": "r²SCAN+U", "program": "dft", "energy_above_hull_meV_per_atom": 20}, "notes_on_the_results": {"notes": ["By their coarse meshes of k-points, the list's energies can be several meV off.", "Spins are opposed in all of the Cr1–Mn1 pairs at 3.83 Å and in all of the Cr2–Mn2 pairs at 3.83 Å. The spins form alternating (1 −1 2) layers, 2.7 Å apart. The pairs that O bridges at over 140° are Cr–O–Mn at 3.84 Å (155 to 157°), all opposed; and Cr–O–Mn at 4.09 Å (159°), all parallel.", "This is the lowest state found from 36 collinear starts. The list's distances and energies, per Mn or Cr atom, are from rougher runs with fewer k-points, on the structure relaxed from parallel spins. With the two compared states relaxed and with the full k-points, this state lies 24 meV per Mn or Cr atom below parallel spins. The list leaves out further states, from −12.7 up.", "The electrons with a U may settle in several states, and this is the lowest that a search found in this cell."]}}